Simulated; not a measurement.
{"formula": "Cs3P2Cl9", "space_group": "P-3m1", "property": "spin–orbit splittings at the band edges", "method": {"name": "r²SCAN with spin–orbit coupling", "program": "dft", "known_error": "In our tests on 11 semiconductors with no atom heavier than tellurium, r²SCAN's split-off energies were typically 5% under the measured ones (in Carrier and Wei, arXiv:cond-mat/0403409), while its gaps are usually too narrow, and its spin splittings have had only one test against measurement (Sakano et al., arXiv:1205.3005)."}, "notes": ["The bands, and so the gap, were made self-consistent with spin–orbit coupling, with no atom moved.", "The crystal has an inversion, which with time reversal keeps every level twofold, so no band's spins are split.", "Coordinates of k are in the reciprocal axes of the conventional cell.", "The remaining notes are on the crystal's structure and ground state.", "The gap of a halide in r²SCAN+rVV10 is typically 25 to 35% too narrow, by our tests."], "structure": {"cell": {"a": 7.264, "c": 8.779}, "sites": [["Cs", "1a", 0, 0, 0], ["Cs", "2d", "1/3", "2/3", 0.3159], ["P", "2d", "1/3", "2/3", 0.8102], ["Cl", "3e", 0.5, 0, 0], ["Cl", "6i", 0.1846, 0.8154, 0.6728]], "relaxed_in": "r²SCAN+rVV10", "starting_structure": "a calculated one, made by putting other elements into a structure from the Materials Project or the Crystallography Open Database and relaxing it with the learned potential PET-OMat"}, "values": {"r²SCAN_gap_without_the_coupling_eV": 2.18, "r²SCAN_gap_with_the_coupling_eV": 2.18, "valence_top_at": "Γ", "conduction_bottom_at": "near k = (0, 0.23, 0.35)", "valence_spin_splitting_meV": 0, "valence_spin_splitting_coefficient_α_eV_Å": 0, "conduction_spin_splitting_meV": 0, "conduction_spin_splitting_coefficient_α_eV_Å": 0}, "ground_state": {"method": "r²SCAN+rVV10", "program": "dft", "energy_above_hull_meV_per_atom": 0, "magnetic_order": "none"}, "notes_on_the_results": {"notes": ["Without the coupling, neither edge is a threefold level that lies clear of the other bands, so no split-off energy is given."]}, "run_times": {"this_property": ["r²SCAN single point, 2 runs (14 atoms): 16 s (36 k-points) and 19 s (5×5×5 k-mesh) on 4 vCPUs (Intel Xeon).", "r²SCAN single point with band energies, 3 runs (14 atoms, 36 k-points): from 12 s (bands at 11 k-points) to 21 s (bands at 27 k-points) on 4 vCPUs (Intel Xeon), summing to 51 s.", "r²SCAN+SOC single point with band energies (14 atoms, 36 k-points, with a search for the band edges over many further k-points): 11 s on 16 vCPUs (Intel Xeon).", "Together these used 8.7 vCPU-minutes."]}}